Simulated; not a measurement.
{"material": "C2/m TaSb₂(20-1) on I4/mcm Zr₂Si(211)", "family": "joints between two conductors", "design": {"substrate": "Zr2Si", "film": "TaSb2", "fit": 1}, "method": "One abrupt interface between two stoichiometric slabs in vacuum, at 0 K, with the film strained to the substrate. Indices are on the axes of each space group's standard setting. Each crystal was relaxed beforehand in r²SCAN+rVV10 in VASP. The learned potential PET-MAD ranked its faces and endings, and with D3 chose the arrangement, and but for magnetic metals and some other magnets set the film's thinning and inner displacements and each slab's far face, which DFT holds as they are. r²SCAN+rVV10 in our DFT code (PAW, 480 eV, dipole correction) relaxed up to 6 Å on each side of the interface, and the same atoms of each slab alone, for up to three pairs of endings. The values are those of the pair with the highest work of separation less the cost of its two cuts, which is the potential's less what the bare slabs gain in DFT.", "check_against_measurements": {"summary": "The works were compared with published values for 30 pairs. The 6 pairs of solid elements, whose values rest on estimated surface energies, were 0.27 J/m² off (root mean square), but the 24 of a metal on a carbide, nitride or boride, mostly measured as liquid drops and then raised by 28% (the median by which the solid metals' calculated surface energies exceed their liquids' measured surface tensions), were 1.3 J/m² too high on average, and their differences hardly beat predicting none (1.15 against 1.26 J/m²). The work functions of 41 faces, nearly all of elements, were 0.31 eV off, and 0.11 eV too low on average. Works between other compounds, and the distance, are unchecked. About a fifth of the library was added after this comparison: most of its magnets, ordered alloys and semimetals, every crystal of over 24 atoms, and those with Pr, Nd or a noble gas.", "properties": {"work of separation": {"bar": "missed, with an error in a change of 1.18 J/m², against a bar of 0.45 and 1.44 for predicting no change", "least_change_taken_as_resolved": "1.45 J/m²"}, "contact potential": {"bar": "missed, with an error in a change of 0.41 eV, against a bar of 0.30 and 0.82 for predicting no change", "least_change_taken_as_resolved": "0.45 eV"}}}, "warnings": ["Nothing tests how far the two crystals would react in time, or whether this interface could be grown. Other faces, endings or oxygen contents can give very different values."], "caution": "Some of these results are doubtful; see the notes after them.", "substrate": {"formula": "Zr2Si", "space_group": "I4/mcm", "lattice_lengths_A": [6.619, 6.619, 5.284], "face": "(211)", "cells_in_the_ending": 1, "outer_planes_before_relaxing": "ZrSi, Zr₂ at 0.6 Å, ZrSi at 1.2 Å, ZrSi at 2.7 Å", "on_the_relaxed_bare_face": "each element's outermost atom lies at a depth of 0.0 Å for Si and 0.3 Å for Zr", "bare_work_function_eV": 4.08}, "film": {"formula": "TaSb2", "space_group": "C2/m", "lattice_lengths_A": [10.245, 3.672, 8.328], "face": "(20-1)", "cells_in_the_ending": 1, "outer_planes_before_relaxing": "Sb, Sb at 0.3 Å, Ta at 1.0 Å, Ta at 2.1 Å", "on_the_relaxed_bare_face": "each element's outermost atom lies at a depth of 0.0 Å for Sb and 1.0 Å for Ta", "note": "The lattice lengths are the unstrained crystal's, and the bare levels the strained film's.", "bare_work_function_eV": 4.89}, "fit": "5 cells of TaSb₂(20-1) on 3 of Zr₂Si(211), with [132] along [11-3], in 134.5 Å² and 180 atoms; the film is strained by +1.9% and −0.6% in the plane and −0.1% along its normal", "values": {"work_of_separation_J_per_m2": 2.32, "shortest_distance_across_A": 2.61, "contact_potential_eV": 0.8}, "standard_errors": {}, "definitions": {"work_of_separation_J_per_m2": "The energy to part the interface into two relaxed slabs, with the film still strained.", "shortest_distance_across_A": "The shortest distance between an atom of the substrate and one of the film.", "contact_potential_eV": "The film's work function less the substrate's, on the bare faces that join."}, "search": ["the learned potential PET-MAD, with D3's dispersion, relaxed 32 placings, and has a work of separation of 2.49 J/m² for this one", "Zr₂Si ends, before relaxing and in one cell of its face, in ZrSi, Zr₂ at 0.6 Å, ZrSi at 1.2 Å, ZrSi at 2.7 Å", "TaSb₂ ends, before relaxing and in one cell of its face, in Sb, Sb at 0.3 Å, Ta at 1.0 Å, Ta at 2.1 Å"], "other_endings": [], "bonding": "shortest distance across 2.61 Å (Sb–Si, the film's atom first); contacts within 1.17 times their covalent radii and 0.7 Å of both atoms' shortest: Sb–Si 2.2 per nm² at 2.61–2.82 Å, Sb–Zr 14.1 per nm² at 2.76–3.36 Å, Ta–Si 1.5 per nm² at 2.88–2.99 Å, Ta–Zr 2.2 per nm² at 3.23–3.62 Å", "structure": {"cell_A": [[3.896, 8.339, 0.0], [-12.228, 8.339, 0.0], [0.0, 0.0, 40.32]], "symbols": "Si Zr Zr Zr Zr Si Si Zr Zr Zr Zr Si Si Zr Zr Zr Zr Si Si Zr Zr Zr Zr Si Si Zr Zr Zr Zr Si Si Zr Zr Zr Zr Si Si Zr Zr Zr Zr Si Si Zr Zr Zr Zr Si Si Zr Zr Zr Zr Si Si Zr Zr Zr Zr Si Si Zr Zr Zr Zr Si Si Zr Zr Zr Zr Si Si Zr Zr Zr Zr Si Si Zr Zr Zr Zr Si Si Zr Zr Zr Zr Si Sb Sb Ta Ta Sb Sb Sb Sb Ta Ta Sb Sb Sb Sb Ta Ta Sb Sb Sb Sb Ta Ta Sb Sb Sb Sb Ta Ta Sb Sb Sb Sb Ta Ta Sb Sb Sb Sb Ta Ta Sb Sb Sb Sb Ta Ta Sb Sb Sb Sb Ta Ta Sb Sb Sb Sb Ta Ta Sb Sb Sb Sb Ta Ta Sb Sb Sb Sb Ta Ta Sb Sb Sb Sb Ta Ta Sb Sb Sb Sb Ta Ta Sb Sb Sb Sb Ta Ta Sb Sb", "substrate_atoms": 90, "positions_from_the_learned_potential_A": [[-2.27, 9.71, 6.93], [-5.01, 13.56, 7.23], [-7.77, 15.66, 7.5], [-4.99, 10.19, 7.59], [-2.41, 12.33, 7.94], [-8.96, 7.86, 8.08], [-6.4, 14.26, 9.46], [-2.19, 9.74, 9.7], [-4.99, 11.88, 10.0], [-7.6, 6.42, 10.13], [-4.99, 8.55, 10.47], [-2.3, 12.37, 10.74], [-3.61, 10.47, 12.03], [-6.28, 14.29, 12.27], [-7.59, 8.08, 12.6], [-6.29, 10.96, 12.74], [-3.71, 13.09, 13.08], [-4.91, 8.57, 13.32], [-7.69, 15.02, 14.67], [-3.51, 10.49, 14.84], [-6.29, 12.62, 15.2], [-8.89, 7.17, 15.36], [-6.29, 9.31, 15.68], [-3.58, 13.11, 15.87], [-4.9, 11.2, 17.18], [-7.69, 14.98, 17.63], [-3.5, 8.77, 17.92], [-2.24, 11.75, 17.93], [-4.94, 13.78, 18.15], [-6.04, 9.41, 18.45], [-7.64, 9.71, 6.93], [1.85, 5.22, 7.23], [-0.92, 7.32, 7.5], [-10.37, 10.19, 7.59], [-7.78, 12.33, 7.94], [1.79, 7.86, 8.08], [0.46, 5.92, 9.46], [-7.57, 9.74, 9.7], [-10.36, 11.88, 10.0], [-9.08, 14.75, 10.13], [-10.36, 8.55, 10.47], [-7.68, 12.37, 10.74], [-8.98, 10.47, 12.03], [0.58, 5.95, 12.27], [3.16, 8.08, 12.6], [0.56, 2.62, 12.74], [-9.09, 13.09, 13.08], [-10.28, 8.57, 13.32], [-0.84, 6.67, 14.57], [-8.87, 10.49, 14.86], [0.54, 4.26, 15.2], [1.85, 7.15, 15.31], [-11.65, 9.28, 15.71], [-8.98, 13.12, 15.9], [-10.25, 11.2, 17.19], [-0.85, 6.75, 17.3], [-8.83, 8.85, 17.84], [-7.58, 11.82, 17.92], [1.59, 5.44, 18.02], [-11.62, 9.22, 18.46], [-0.79, 1.38, 6.93], [-3.53, 5.22, 7.23], [-6.29, 7.32, 7.5], [0.38, 10.19, 7.59], [-0.93, 3.99, 7.94], [-3.58, 7.86, 8.08], [-4.92, 5.92, 9.46], [-0.71, 1.4, 9.7], [-3.51, 3.54, 10.0], [-2.23, 6.42, 10.13], [0.39, 8.55, 10.47], [-0.83, 4.03, 10.74], [-2.13, 2.13, 12.03], [-4.8, 5.95, 12.27], [-2.22, 8.08, 12.6], [-0.92, 10.96, 12.74], [-2.23, 4.75, 13.08], [0.47, 8.57, 13.32], [-6.2, 6.68, 14.57], [-2.02, 2.13, 14.83], [-4.82, 4.28, 15.18], [-3.53, 7.15, 15.34], [-0.96, 9.33, 15.57], [-2.13, 4.75, 15.88], [-3.42, 2.86, 17.15], [-6.15, 6.75, 17.29], [1.86, 8.84, 17.74], [-0.77, 3.34, 17.94], [-3.54, 5.42, 18.19], [-0.85, 9.37, 18.23], [-4.39, 3.71, 33.39], [-4.08, 10.2, 33.15], [-3.05, 12.82, 32.3], [-6.12, 9.12, 31.24], [-5.11, 11.73, 30.7], [-1.53, 11.52, 30.27], [-4.62, 5.69, 28.32], [-4.38, 12.13, 28.0], [-1.71, 11.41, 27.38], [-6.39, 11.08, 26.22], [-3.72, 10.37, 25.59], [-5.71, 5.12, 25.28], [-6.58, 10.94, 23.31], [-3.06, 10.72, 22.94], [-5.91, 4.99, 22.41], [-5.08, 9.57, 21.18], [-3.98, 12.15, 20.37], [-4.4, 3.69, 20.37], [-6.06, 7.05, 33.39], [-5.75, 13.54, 33.15], [-8.61, 7.82, 32.3], [-7.79, 12.45, 31.24], [-6.78, 15.07, 30.7], [-7.1, 6.51, 30.27], [-6.29, 9.03, 28.32], [-9.94, 7.12, 28.0], [-7.27, 6.4, 27.38], [-8.05, 14.42, 26.22], [-5.38, 13.7, 25.59], [-7.37, 8.45, 25.28], [-8.17, 14.35, 23.29], [-4.68, 14.05, 22.89], [-7.56, 8.31, 22.34], [-6.61, 12.9, 21.17], [-9.63, 7.23, 20.33], [-5.95, 6.92, 20.19], [-7.73, 10.38, 33.39], [-11.31, 8.53, 33.15], [-10.28, 11.15, 32.3], [2.77, 7.45, 31.24], [-0.11, 1.72, 30.7], [-8.76, 9.85, 30.27], [-7.95, 12.36, 28.32], [0.62, 2.12, 28.0], [-8.94, 9.74, 27.38], [-1.39, 1.07, 26.22], [-10.94, 8.7, 25.59], [-9.04, 11.79, 25.28], [2.35, 9.32, 23.33], [-10.24, 9.13, 22.91], [-9.25, 11.78, 22.38], [-8.34, 16.5, 21.1], [0.91, 2.54, 20.44], [-7.81, 10.32, 20.36], [-9.39, 13.72, 33.39], [-0.75, 3.53, 33.15], [0.28, 6.15, 32.3], [-2.79, 2.45, 31.24], [-1.78, 5.06, 30.7], [1.8, 4.84, 30.27], [2.61, 7.36, 28.32], [-1.05, 5.45, 28.0], [1.63, 4.73, 27.38], [-3.06, 4.41, 26.22], [-0.38, 3.7, 25.59], [1.52, 6.79, 25.28], [-3.24, 4.3, 23.36], [0.29, 4.19, 22.91], [1.44, 6.72, 22.36], [-1.75, 3.03, 21.26], [-0.97, 5.5, 19.98], [-9.05, 13.85, 20.28], [1.17, 8.72, 33.39], [-2.41, 6.86, 33.15], [-1.39, 9.48, 32.3], [-4.46, 5.78, 31.24], [-3.45, 8.39, 30.7], [0.13, 8.18, 30.27], [-2.95, 2.36, 28.32], [-2.72, 8.79, 28.0], [-0.04, 8.07, 27.38], [-4.72, 7.74, 26.22], [-2.05, 7.03, 25.59], [-0.14, 10.12, 25.28], [-4.93, 7.6, 23.33], [-1.26, 7.32, 22.94], [-0.36, 10.03, 22.42], [-3.38, 6.31, 21.3], [-2.32, 8.92, 20.59], [1.15, 8.76, 20.44]], "relaxed_positions_A": [[-2.27, 9.71, 6.93], [-5.01, 13.56, 7.23], [-7.77, 15.66, 7.5], [-4.99, 10.19, 7.59], [-2.41, 12.33, 7.94], [-8.96, 7.86, 8.08], [-6.4, 14.26, 9.46], [-2.19, 9.74, 9.7], [-4.99, 11.88, 10.0], [-7.6, 6.42, 10.13], [-4.99, 8.55, 10.47], [-2.3, 12.37, 10.74], [-3.61, 10.47, 12.03], [-6.28, 14.29, 12.27], [-7.59, 8.08, 12.6], [-6.29, 10.96, 12.74], [-3.71, 13.09, 13.08], [-4.91, 8.57, 13.32], [-7.69, 15.01, 14.66], [-3.51, 10.49, 14.83], [-6.3, 12.62, 15.19], [-8.89, 7.17, 15.38], [-6.29, 9.28, 15.68], [-3.6, 13.1, 15.86], [-4.9, 11.18, 17.16], [-7.69, 14.96, 17.64], [-3.5, 8.8, 17.86], [-2.26, 11.77, 17.95], [-4.97, 13.79, 18.12], [-6.02, 9.39, 18.45], [-7.64, 9.71, 6.93], [1.85, 5.22, 7.23], [-0.92, 7.32, 7.5], [-10.37, 10.19, 7.59], [-7.78, 12.33, 7.94], [1.79, 7.86, 8.08], [0.46, 5.92, 9.46], [-7.57, 9.74, 9.7], [-10.36, 11.88, 10.0], [-9.08, 14.75, 10.13], [-10.36, 8.55, 10.47], [-7.68, 12.37, 10.74], [-8.98, 10.47, 12.03], [0.58, 5.95, 12.27], [3.16, 8.08, 12.6], [0.56, 2.62, 12.74], [-9.09, 13.09, 13.08], [-10.28, 8.57, 13.32], [-0.84, 6.65, 14.58], [-8.87, 10.48, 14.86], [0.54, 4.26, 15.2], [1.84, 7.14, 15.33], [-11.64, 9.27, 15.7], [-9.0, 13.11, 15.9], [-10.24, 11.19, 17.17], [-0.88, 6.72, 17.33], [-8.83, 8.86, 17.84], [-7.57, 11.81, 17.91], [1.58, 5.43, 18.01], [-11.65, 9.22, 18.44], [-0.79, 1.38, 6.93], [-3.53, 5.22, 7.23], [-6.29, 7.32, 7.5], [0.38, 10.19, 7.59], [-0.93, 3.99, 7.94], [-3.58, 7.86, 8.08], [-4.92, 5.92, 9.46], [-0.71, 1.4, 9.7], [-3.51, 3.54, 10.0], [-2.23, 6.42, 10.13], [0.39, 8.55, 10.47], [-0.83, 4.03, 10.74], [-2.13, 2.13, 12.03], [-4.8, 5.95, 12.27], [-2.22, 8.08, 12.6], [-0.92, 10.96, 12.74], [-2.23, 4.75, 13.08], [0.47, 8.57, 13.32], [-6.21, 6.67, 14.58], [-2.02, 2.14, 14.83], [-4.82, 4.27, 15.18], [-3.53, 7.14, 15.34], [-0.95, 9.29, 15.57], [-2.14, 4.73, 15.87], [-3.43, 2.85, 17.13], [-6.14, 6.71, 17.33], [1.84, 8.86, 17.74], [-0.79, 3.36, 17.94], [-3.54, 5.38, 18.19], [-0.86, 9.4, 18.24], [-4.46, 3.72, 33.45], [-4.15, 10.21, 33.21], [-3.12, 12.82, 32.36], [-6.19, 9.12, 31.3], [-5.18, 11.74, 30.76], [-1.6, 11.52, 30.33], [-4.69, 5.7, 28.38], [-4.45, 12.13, 28.06], [-1.78, 11.41, 27.44], [-6.46, 11.09, 26.28], [-3.79, 10.37, 25.65], [-5.78, 5.12, 25.34], [-6.63, 10.96, 23.34], [-3.11, 10.74, 22.96], [-5.96, 5.02, 22.45], [-5.13, 9.58, 21.19], [-4.03, 12.2, 20.4], [-4.47, 3.71, 20.4], [-6.13, 7.05, 33.45], [-5.82, 13.54, 33.21], [-8.68, 7.82, 32.36], [-7.86, 12.46, 31.3], [-6.85, 15.07, 30.76], [-7.17, 6.52, 30.33], [-6.36, 9.03, 28.38], [-10.01, 7.13, 28.06], [-7.34, 6.41, 27.44], [-8.13, 14.42, 26.28], [-5.45, 13.71, 25.65], [-7.44, 8.46, 25.34], [-8.24, 14.35, 23.33], [-4.73, 14.06, 22.95], [-7.63, 8.35, 22.36], [-6.66, 12.95, 21.21], [-9.7, 7.26, 20.34], [-6.1, 6.91, 20.28], [-7.8, 10.39, 33.45], [-11.38, 8.54, 33.21], [-10.35, 11.16, 32.36], [2.7, 7.46, 31.3], [-0.18, 1.73, 30.76], [-8.83, 9.85, 30.33], [-8.02, 12.37, 28.38], [0.55, 2.12, 28.06], [-9.01, 9.74, 27.44], [-1.46, 1.08, 26.28], [-11.02, 8.71, 25.65], [-9.11, 11.8, 25.34], [2.27, 9.33, 23.36], [-10.31, 9.12, 22.93], [-9.29, 11.77, 22.4], [-8.4, 16.47, 21.15], [0.85, 2.51, 20.45], [-7.82, 10.38, 20.39], [-9.46, 13.73, 33.45], [-0.82, 3.53, 33.21], [0.21, 6.15, 32.36], [-2.86, 2.45, 31.3], [-1.85, 5.06, 30.76], [1.73, 4.85, 30.33], [2.54, 7.36, 28.38], [-1.12, 5.46, 28.06], [1.55, 4.74, 27.44], [-3.13, 4.41, 26.28], [-0.45, 3.7, 25.65], [1.45, 6.79, 25.34], [-3.31, 4.3, 23.37], [0.24, 4.16, 22.94], [1.35, 6.71, 22.37], [-1.78, 3.03, 21.28], [-0.98, 5.5, 20.06], [-9.12, 13.83, 20.32], [1.1, 8.72, 33.45], [-2.49, 6.87, 33.21], [-1.46, 9.49, 32.36], [-4.53, 5.79, 31.3], [-3.52, 8.4, 30.76], [0.06, 8.19, 30.33], [-3.02, 2.36, 28.38], [-2.79, 8.8, 28.06], [-0.11, 8.08, 27.44], [-4.79, 7.75, 26.28], [-2.12, 7.04, 25.65], [-0.21, 10.13, 25.34], [-4.99, 7.62, 23.35], [-1.36, 7.33, 22.94], [-0.42, 10.03, 22.42], [-3.47, 6.34, 21.27], [-2.38, 8.96, 20.56], [1.1, 8.78, 20.43]], "largest_force_eV_per_A": 0.025}, "notes_on_the_results": {"warnings": ["TaSb₂ has few states at its Fermi level, which its faces, strain or doping can therefore move, and it's calculated without spin–orbit coupling."]}, "run_times": ["structure search with the learned potential PET-MAD and D3 (180 atoms): 344 s on 16 vCPUs (AMD EPYC).", "r²SCAN+rVV10 relaxation of a slab in our DFT code, 3 runs (90 to 180 atoms): 110 to 691 s each on 16 vCPUs (AMD EPYC).", "r²SCAN+rVV10 single point of a slab in our DFT code (180 atoms): 458 s on 60 vCPUs (AMD EPYC).", "r²SCAN+rVV10 single point of a slab in our DFT code, 2 runs (90 atoms): 170 to 293 s each on 16 vCPUs (AMD EPYC)."]}